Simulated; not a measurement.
{"material": "amorphous SiO₂/largely crystalline HfO₂ with an oxide layer of 75% Li and 25% Dy", "family": "dipole layers between amorphous silica and largely crystalline hafnia", "design": {"dopant": "Li", "codopant": "Dy", "share": 25}, "added_cations_1e14_per_cm2": {"Dy": 1.81, "Li": 5.44}, "method": "Learned potentials made this structure. NEP89 quenched the two films, and PET-MAD relaxed them, and then, with every mass set to 25 u, melted the middle of the stack at 5000 K, held it at 3200 K for 4.5 ps, cooled it to 1400 K in 9 ps and then to 100 K, and relaxed it. r²SCAN in our DFT code at 500 eV (PAW, Γ point, dipole correction) then relaxed it for up to 12 steps, towards 0.12 eV/Å. Atoms tagged 0 stayed where the potentials put them, and those tagged 2 moved as one body. The undoped stacks' and crystalline oxides' values were calculated beforehand in our DFT code, with the same PAW files. A threshold shift is the vacuum step of a blank, which is the same stack with a layer of HfO₂, less this stack's. The learned potential is poor for open 4f shells, so it melted Y in place of Dy, and only the DFT relaxation tells the two apart. There Dy is trivalent, with its 4f electrons held in the core, so their levels are left out of the gap.", "check_against_measurements": "This method missed its check: for six elements, differences between mean shifts were 0.32 V off, where 0.25 was allowed and predicting no change gives 0.44. That supports a large change's direction, and not its size. The other quantities are unchecked. Measured with Dy alone, in other stacks: about −0.25 V from a 1 nm cap, of which an unknown share reached the interface (Van Elshocht et al., Journal of Vacuum Science and Technology B 27, 209, 2009). No measured shift was compared for Li.", "limits": "There is no silicon channel, gate metal or fixed charge, and the layer was put at the interface by hand. The potentials have no explicit long-range electrostatics. PET-MAD's energies favour large dipoles more than r²SCAN's do, so it probably exaggerates differences between layers. The slab's free faces can set its gap. The melt's height is fixed by an assumed volume for each oxide, which the added thickness mostly repeats.", "note": "This is one small glass. Its step scatters from glass to glass by 0.6 to 1.2 V, depending on the layer, so only the mean of many is a prediction. A state's shares are as our DFT code divides it among the atoms, and another division would give other shares.", "caution": "Some of these results are doubtful; see the notes after them.", "zero_of_the_shifts": "The blank only adds HfO₂ to HfO₂, which should shift nothing, yet its vacuum step lies 0.26 ± 0.05 V from that of the stack with no layer, for an unknown cause. So the zero of these shifts is unsure by about that much, and those from the blank were mostly more negative than the measured ones.", "threshold_shift_of_all_cells_V": {"mean": -0.707, "standard_error": 0.075, "cells": 128, "mean_from_the_stack_with_no_layer": -0.443}, "r2SCAN": {"vacuum_step_hafnia_less_silica_eV": -1.488, "slab_gap_eV": 3.902, "highest_filled_state_shares": {"Si": 0.04, "O": 0.93, "Hf": 0.0, "Li": 0.02, "Dy": 0.0}, "lowest_empty_state_shares": {"Si": 0.0, "O": 0.4, "Hf": 0.6, "Li": 0.0, "Dy": 0.0}, "threshold_shift_V": 0.637, "largest_force_left_eV_per_angstrom": 0.14, "dopants": {"Dy": {"effective_coordination_number": 4.21, "oxygen_bond_angstrom": 2.155, "share_of_its_oxygens_on_Si": 0.56, "share_of_its_oxygens_on_Hf": 0.67}, "Li": {"effective_coordination_number": 3.54, "oxygen_bond_angstrom": 1.956, "share_of_its_oxygens_on_Si": 0.63, "share_of_its_oxygens_on_Hf": 0.58}}, "Si_O_Si_bridges": 41, "oxygens_on_one_Si": 14, "O_O_bonds": 0}, "structure_from_the_learned_potentials": {"cell_angstrom": [10.5, 10.5, 28.0], "elements": "Si O Si O O O O O O Si O O O O Si Si O Si O Si O O O O Si O Si Si O O Si O O Si Si Si O O O Si O Si O O O Si Si Si Si O O O O O O O O O O O Si Si O O Si O O Si O O O O O O O Hf Hf O O Hf O O O Hf O O Hf O Hf O O Hf O Hf O O Hf Hf O O Hf O O Hf O O O O Hf Hf Hf O O O O O Hf O Hf O O O O O O O O Hf Hf O O O Hf Hf Hf O O O O O O Hf Hf O O O Li Dy O Li O Li Li O O Li Dy Li", "tags": "00010100001101010001111001111001111101100101001000011001000111011110001111212111112121212121211111221211212122221112212222211211122122121222122211111111111111", "positions_angstrom": [[9.522, 5.212, 6.635], [1.116, 10.161, 7.845], [8.882, 2.516, 6.628], [2.554, 9.255, 11.876], [2.77, 6.05, 5.802], [4.543, 3.481, 13.682], [8.828, 3.955, 5.851], [6.67, 3.954, 9.201], [2.35, 8.626, 5.92], [1.227, 9.735, 6.256], [9.488, 7.65, 13.772], [8.261, 4.329, 12.498], [7.623, 1.512, 6.361], [2.585, 6.632, 11.957], [9.323, 7.994, 6.575], [3.455, 4.486, 9.348], [2.025, 3.406, 5.54], [4.542, 7.228, 9.086], [2.175, 1.933, 7.591], [2.25, 0.314, 11.587], [8.782, 1.065, 10.845], [0.152, 1.345, 9.225], [3.199, 1.282, 12.418], [5.944, 7.46, 8.267], [6.15, 8.318, 6.887], [4.376, 8.07, 10.468], [8.325, 7.858, 12.589], [9.917, 7.902, 9.755], [2.593, 0.6, 9.993], [8.635, 5.38, 8.002], [1.447, 2.0, 6.133], [9.967, 9.482, 9.933], [6.114, 2.106, 11.19], [3.944, 4.237, 14.984], [9.622, 4.231, 11.734], [1.424, 5.945, 11.044], [1.71, 0.561, 5.413], [4.238, 3.144, 9.791], [4.264, 3.318, 16.326], [3.375, 7.465, 6.371], [9.518, 6.581, 5.792], [9.866, 1.364, 12.116], [7.717, 8.217, 6.467], [4.477, 5.706, 9.602], [3.365, 7.484, 7.996], [2.111, 4.739, 6.516], [10.264, 7.54, 15.218], [8.258, 4.146, 8.978], [6.875, 0.624, 7.527], [3.033, 4.495, 7.812], [9.944, 7.774, 8.081], [9.045, 1.096, 13.423], [0.321, 5.351, 12.09], [5.924, 9.937, 6.979], [8.842, 2.826, 8.226], [0.69, 0.441, 11.942], [4.935, 7.755, 5.916], [0.576, 4.932, 7.015], [10.242, 9.147, 5.886], [0.759, 7.06, 10.099], [9.331, 0.391, 9.464], [5.823, 2.62, 9.726], [5.98, 1.523, 8.519], [8.877, 7.521, 11.056], [3.512, 7.984, 11.864], [9.265, 4.442, 10.181], [2.324, 4.327, 15.04], [1.67, 0.915, 8.743], [10.326, 1.927, 6.256], [8.086, 10.448, 8.372], [2.117, 4.718, 10.246], [4.393, 7.963, 13.222], [8.149, 4.93, 15.127], [7.574, 9.324, 12.779], [1.456, 4.626, 22.583], [1.516, 10.239, 16.723], [8.461, 6.071, 21.053], [9.532, 6.944, 16.622], [8.387, 8.921, 18.381], [10.05, 7.798, 18.5], [10.302, 0.891, 17.005], [1.309, 8.816, 18.387], [6.704, 2.235, 20.577], [10.428, 2.274, 18.366], [1.449, 2.182, 22.52], [7.032, 6.986, 13.114], [3.205, 3.478, 22.159], [1.234, 6.282, 18.662], [6.706, 3.485, 22.163], [3.244, 6.024, 17.113], [4.959, 9.876, 22.579], [3.131, 7.671, 18.347], [10.203, 7.478, 20.562], [5.145, 4.986, 17.436], [8.512, 1.521, 18.902], [3.36, 0.851, 16.868], [6.005, 8.842, 14.002], [5.058, 10.079, 16.822], [6.709, 10.205, 20.766], [8.462, 9.883, 22.577], [6.597, 2.129, 18.468], [3.209, 4.949, 20.767], [1.831, 3.454, 17.919], [6.738, 7.733, 18.495], [10.205, 10.204, 20.756], [6.663, 0.748, 17.029], [3.204, 2.228, 20.572], [8.516, 6.319, 18.948], [4.959, 0.819, 21.057], [10.209, 8.732, 22.145], [1.457, 0.816, 21.045], [10.198, 2.232, 20.566], [6.176, 8.579, 15.933], [0.966, 6.446, 15.209], [10.045, 4.08, 17.353], [8.457, 2.19, 22.529], [4.959, 6.067, 21.056], [6.65, 6.328, 17.116], [3.21, 8.73, 22.15], [6.719, 7.483, 20.571], [3.212, 7.476, 20.567], [3.211, 10.201, 20.759], [4.953, 4.628, 22.587], [4.868, 3.512, 18.804], [5.003, 8.779, 18.436], [1.458, 7.435, 22.515], [4.942, 0.935, 18.942], [1.384, 5.131, 16.901], [8.368, 5.181, 16.968], [8.468, 7.439, 22.528], [6.708, 4.956, 20.774], [1.606, 0.552, 14.934], [8.457, 0.823, 21.051], [1.458, 6.062, 21.049], [3.345, 2.225, 18.413], [4.952, 2.185, 22.533], [4.934, 6.322, 18.986], [4.964, 7.436, 22.526], [8.458, 4.633, 22.584], [10.208, 4.949, 20.763], [3.19, 8.754, 16.606], [6.714, 8.733, 22.155], [10.204, 3.479, 22.155], [1.46, 9.876, 22.57], [10.449, 2.873, 11.957], [5.01, 10.476, 14.676], [10.221, 0.306, 14.619], [3.432, 1.465, 14.546], [0.166, 9.006, 15.724], [7.376, 0.936, 12.162], [1.561, 1.095, 18.913], [8.496, 0.126, 17.428], [3.676, 7.191, 15.415], [6.976, 3.799, 17.459], [4.892, 5.538, 15.213], [1.275, 5.295, 13.788], [6.681, 4.902, 13.685], [4.429, 2.569, 11.898]]}, "structure_after_r2SCAN": {"cell_angstrom": [10.5, 10.5, 28.0], "elements": "Si O Si O O O O O O Si O O O O Si Si O Si O Si O O O O Si O Si Si O O Si O O Si Si Si O O O Si O Si O O O Si Si Si Si O O O O O O O O O O O Si Si O O Si O O Si O O O O O O O Hf Hf O O Hf O O O Hf O O Hf O Hf O O Hf O Hf O O Hf Hf O O Hf O O Hf O O O O Hf Hf Hf O O O O O Hf O Hf O O O O O O O O Hf Hf O O O Hf Hf Hf O O O O O O Hf Hf O O O Li Dy O Li O Li Li O O Li Dy Li", "tags": "00010100001101010001111001111001111101100101001000011001000111011110001111212111112121212121211111221211212122221112212222211211122122121222122211111111111111", "positions_angstrom": [[9.522, 5.212, 6.635], [1.116, 10.161, 7.845], [8.882, 2.516, 6.628], [2.477, 9.163, 11.855], [2.77, 6.05, 5.802], [4.363, 3.48, 13.464], [8.828, 3.955, 5.851], [6.67, 3.954, 9.201], [2.35, 8.626, 5.92], [1.227, 9.735, 6.256], [9.581, 7.895, 13.69], [8.274, 4.13, 12.386], [7.623, 1.512, 6.361], [2.606, 6.576, 11.939], [9.323, 7.994, 6.575], [3.456, 4.483, 9.338], [2.025, 3.406, 5.54], [4.542, 7.228, 9.086], [2.175, 1.933, 7.591], [2.224, 0.224, 11.529], [8.785, 1.079, 10.826], [0.16, 1.371, 9.213], [3.225, 1.191, 12.279], [5.944, 7.46, 8.267], [6.15, 8.318, 6.887], [4.381, 8.063, 10.472], [8.382, 7.989, 12.526], [9.954, 7.938, 9.73], [2.596, 0.497, 9.946], [8.635, 5.38, 8.002], [1.447, 2.0, 6.133], [10.006, 9.514, 9.898], [6.101, 2.119, 11.182], [3.873, 4.324, 14.738], [9.673, 4.187, 11.682], [1.421, 5.939, 10.993], [1.71, 0.561, 5.413], [4.234, 3.138, 9.768], [4.17, 3.45, 16.114], [3.375, 7.465, 6.371], [9.518, 6.581, 5.792], [9.894, 1.377, 12.07], [7.717, 8.217, 6.467], [4.474, 5.704, 9.61], [3.365, 7.484, 7.996], [2.111, 4.739, 6.516], [10.508, 7.767, 15.025], [8.258, 4.146, 8.978], [6.875, 0.624, 7.527], [3.033, 4.495, 7.812], [9.944, 7.774, 8.081], [9.075, 1.205, 13.395], [0.312, 5.369, 12.05], [5.924, 9.937, 6.979], [8.842, 2.826, 8.226], [0.673, 0.401, 11.888], [4.935, 7.755, 5.916], [0.576, 4.932, 7.015], [10.242, 9.147, 5.886], [0.802, 7.097, 10.079], [9.339, 0.41, 9.445], [5.825, 2.62, 9.715], [5.98, 1.523, 8.519], [8.904, 7.581, 11.01], [3.515, 7.957, 11.862], [9.312, 4.46, 10.14], [2.268, 4.57, 14.839], [1.67, 0.915, 8.743], [10.326, 1.927, 6.256], [8.086, 10.448, 8.372], [2.102, 4.702, 10.213], [4.411, 7.99, 13.208], [8.335, 5.245, 14.783], [7.574, 9.418, 12.738], [1.566, 4.863, 22.214], [1.617, 10.448, 16.648], [8.571, 6.308, 20.684], [10.049, 6.735, 16.31], [8.52, 9.097, 18.014], [10.205, 8.011, 18.086], [10.387, 1.148, 16.641], [1.482, 9.023, 18.233], [6.814, 2.473, 20.208], [10.504, 2.489, 18.042], [1.559, 2.42, 22.152], [7.123, 7.059, 13.02], [3.314, 3.716, 21.791], [1.369, 6.496, 18.404], [6.816, 3.723, 21.795], [3.307, 6.217, 16.804], [5.069, 10.114, 22.211], [3.275, 7.847, 18.06], [10.312, 7.715, 20.193], [5.201, 5.197, 17.08], [8.606, 1.721, 18.55], [3.425, 1.048, 16.616], [6.07, 8.862, 13.989], [5.136, 10.321, 16.698], [6.819, 10.442, 20.398], [8.572, 10.12, 22.209], [6.709, 2.355, 18.095], [3.319, 5.187, 20.399], [1.872, 3.747, 17.729], [6.852, 7.945, 18.06], [10.315, 10.442, 20.387], [6.768, 0.974, 16.682], [3.314, 2.466, 20.203], [8.627, 6.534, 18.535], [5.069, 1.057, 20.689], [10.319, 8.969, 21.777], [1.566, 1.054, 20.676], [10.307, 2.469, 20.197], [6.394, 8.786, 15.941], [1.416, 7.042, 14.791], [10.092, 4.183, 17.026], [8.567, 2.427, 22.16], [5.069, 6.305, 20.688], [6.751, 6.46, 16.742], [3.32, 8.968, 21.781], [6.829, 7.721, 20.202], [3.322, 7.714, 20.198], [3.321, 10.438, 20.39], [5.063, 4.866, 22.219], [5.006, 3.748, 18.484], [5.109, 9.008, 18.249], [1.568, 7.672, 22.146], [5.042, 1.174, 18.558], [1.394, 5.379, 16.642], [8.449, 5.312, 16.645], [8.578, 7.677, 22.159], [6.818, 5.193, 20.405], [1.667, 0.469, 14.75], [8.566, 1.061, 20.682], [1.568, 6.3, 20.68], [3.438, 2.532, 18.051], [5.062, 2.423, 22.165], [5.052, 6.543, 18.61], [5.074, 7.673, 22.157], [8.568, 4.871, 22.216], [10.317, 5.187, 20.395], [3.302, 8.988, 16.38], [6.824, 8.97, 21.787], [10.314, 3.717, 21.787], [1.57, 10.114, 22.202], [10.55, 2.855, 11.87], [5.08, 10.509, 14.511], [10.268, 0.818, 14.718], [3.481, 1.471, 14.35], [0.063, 9.067, 15.988], [7.377, 1.024, 12.169], [1.663, 1.297, 18.525], [8.584, 0.302, 17.067], [3.233, 7.586, 15.023], [7.013, 3.931, 16.94], [4.948, 5.534, 14.921], [1.53, 5.699, 13.539], [6.753, 4.973, 13.494], [4.354, 2.556, 11.762]]}, "notes_on_the_results": {"known_limit": "Where our DFT code holds a lanthanide's 4f shell in the core, it uses pslibrary's PAW files with an added f projector. That projector was set by agreement with VASP, so a repeat in VASP isn't wholly independent. "}, "run_times": ["melt and quench of 2 cells with the learned potential PET-MAD, 64 runs (158 atoms): 2,567 to 4,824 s each on 4 vCPUs (AMD EPYC, Intel Xeon).", "r²SCAN relaxation in our DFT code, 128 runs (158 atoms): 110 to 700 s each on 16 vCPUs (AMD EPYC, Intel Xeon).", "HSE06 single point in our DFT code, 4 runs (158 atoms): 462 to 659 s each on 16 vCPUs (AMD EPYC)."]}